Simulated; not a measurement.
{"formula": "Cd2Cr3O8", "space_group": "P-1", "property": "electric field gradients and quadrupole couplings", "method": {"name": "r²SCAN+U (U = 1 eV on Cr)", "program": "dft", "known_error": "In our tests on 74 crystals, none a known magnet or with a U, 83 quadrupole couplings lay typically 10% from the measured ones, but small ones can be far off, and in four salts with nearly degenerate d orbitals Fe's Mössbauer splittings were mostly 1.6 to 3 times too large."}, "notes": ["The gradients are for atoms at rest. Vzz is the tensor's principal value of largest size. A coupling is the size of eQVzz/h, for the isotope's tabulated quadrupole moment Q (Stone, IAEA, INDC(NDS)-0833, 2021). A site's number counts its element's sites in the structure's order.", "The gradients are those of the magnetic state, whose order, uneven filling of the orbitals or slight distortion can give a site a gradient or an asymmetry that the structure's symmetry forbids. Where it makes a site's atoms differ, the largest is given. An NQR line leaves out the hyperfine field of that order, which would split it.", "The remaining notes are on the crystal's structure and ground state.", "r²SCAN+U can choose the wrong magnetic order, or give one to a crystal that really has none.", "With a U, an order of the d orbitals can distort a crystal far more than it really does."], "caution": "Some of these results are doubtful; see the notes after them.", "structure": {"cell": {"a": 4.989, "b": 5.892, "c": 6.169, "alpha": 116.93, "beta": 109.55, "gamma": 90.57}, "sites": [["Cd", "2i", 0.1749, 0.716, 0.4377], ["Cr", "1a", 0, 0, 0], ["Cr", "2i", 0.4905, 0.7412, 0.0062], ["O", "2i", 0.0993, 0.1306, 0.8086], ["O", "2i", 0.1043, 0.68, 0.7903], ["O", "2i", 0.4178, 0.0949, 0.2002], ["O", "2i", 0.4627, 0.6078, 0.2069]], "relaxed_in": "r²SCAN+U (U = 1 eV on Cr)", "starting_structure": "a calculated one from the Open Quantum Materials Database"}, "values": {"sites": {"Cd": {"Vzz_1e21_V_per_m2": -6.55, "asymmetry": 0.83}, "Cr1": {"Vzz_1e21_V_per_m2": 7.3, "asymmetry": 0.87, "isotope": "53Cr", "quadrupole_coupling_size_MHz": 26.5, "highest_NQR_line_MHz": 14.8}, "Cr2": {"Vzz_1e21_V_per_m2": -6.1, "asymmetry": 0.24, "isotope": "53Cr", "quadrupole_coupling_size_MHz": 22.1, "highest_NQR_line_MHz": 11.2}, "O1": {"Vzz_1e21_V_per_m2": 1.9, "asymmetry": 0.64, "Vzz_axis": "at 64° to its shortest bond (to Cr)", "isotope": "17O", "quadrupole_coupling_size_MHz": 1.18, "highest_NQR_line_MHz": 0.33}, "O2": {"Vzz_1e21_V_per_m2": -2.8, "asymmetry": 0.49, "Vzz_axis": "at 66° to its shortest bond (to Cr)", "isotope": "17O", "quadrupole_coupling_size_MHz": 1.73, "highest_NQR_line_MHz": 0.499}, "O3": {"Vzz_1e21_V_per_m2": -2.87, "asymmetry": 0.48, "Vzz_axis": "at 80° to its shortest bond (to Cr)", "isotope": "17O", "quadrupole_coupling_size_MHz": 1.78, "highest_NQR_line_MHz": 0.512}, "O4": {"Vzz_1e21_V_per_m2": 2.43, "asymmetry": 0.76, "Vzz_axis": "at 47° to its shortest bond (to Cr)", "isotope": "17O", "quadrupole_coupling_size_MHz": 1.5, "highest_NQR_line_MHz": 0.413}}}, "ground_state": {"method": "r²SCAN+U", "program": "dft", "energy_above_hull_meV_per_atom": 57, "magnetic_order": "ferromagnetic"}, "notes_on_the_results": {"notes": ["By Löwdin's projections, O2's p orbital along the axis of Vzz holds 1.72 electrons, and the two across it 1.66 each on average; O3's p orbital along the axis of Vzz holds 1.73 electrons, and the two across it 1.67 each on average; O4's p orbital along the axis of Vzz holds 1.61 electrons, and the two across it 1.67 each on average. These counts move charge from anions to cations, so they compare only between sites with like neighbours, and to about 0.03 electron. In our tests an imbalance of under 0.2 electron followed the gradient poorly.", "Where the asymmetry is near 1, Vzz's sign and axis say little.", "The remaining notes are on the crystal's structure and ground state.", "The crystal's relaxation began in space group C2/m with 13 atoms in the primitive cell, and didn't keep that symmetry.", "The electrons with a U may settle in several states, and this is the lowest that a search found in this cell.", "In our tests on oxides of tetravalent or pentavalent Cr, so narrow a gap in r²SCAN with a U was typically a quarter of HSE06's. So it may be several times too narrow, though the only one that we could set against measurement was too wide."]}, "run_times": {"this_property": ["r²SCAN+U single point with electric field gradients (13 atoms, 288 k-points, spin-polarised): 62 s on 16 vCPUs (Intel Xeon).", "r²SCAN+U single point (13 atoms, 288 k-points, spin-polarised): 44 s on 16 vCPUs (Intel Xeon).", "Together these used 28 vCPU-minutes."]}}